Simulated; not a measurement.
{"formula": "C7H13NO4", "space_group": "Pc", "property": "Bader charges", "method": {"name": "r²SCAN+rVV10, with Bader's analysis of the density", "program": "our DFT code", "known_error": "In our tests on over 100 crystals, our DFT code's and VASP's mean charges of an element differed by 0.01 e in the median, and by about 0.3 e at most, in perchlorates, where our DFT code's match a calculation with all the electrons."}, "notes": ["Sites are numbered by element in the order of the structure's list, and are given only where an element's atoms differ by 0.05 e or more.", "A Bader charge is not an oxidation state: in a salt it's usually smaller, and in an alloy it also counts how the atoms share the space.", "Our own script averages the atoms' charges, and gives any maximum of the density on a bond between two like atoms of a non-metal or metalloid to those atoms.", "The remaining notes are on the crystal's structure and ground state.", "In a crystal of molecules, the gap in r²SCAN+rVV10 was typically 35 to 45% narrower than by G₀W₀ in our tests."], "values": {"mean_charges_e": {"C": 0.62, "H": 0.13, "O": -1.18, "N": -1.32}, "charges_of_unlike_sites_e": {"C1": 0.49, "C2": 0.39, "C3": 1.02, "C4": 0.55, "C5": 0.46, "C6": -0.05, "C7": 1.51, "H1": 0.07, "H2": 0.09, "H3": 0.61, "H4": 0.03, "H5": 0.03, "H6": 0.04, "H7": 0.07, "H8": 0.07, "H9": 0.06, "H10": 0.04, "H11": 0.03, "H12": 0.5, "H13": 0.04, "O1": -1.14, "O2": -1.17, "O3": -1.14, "O4": -1.27}, "mean_basin_volumes_Å3": {"C": 7.0, "H": 5.7, "O": 14.5, "N": 13.9}}, "structure": {"cell": {"a": 7.155, "b": 6.902, "c": 8.997, "beta": 118.18}, "sites": [["C", "2a", 0, 0.0335, 0], ["C", "2a", 0.1093, 0.226, 0.0779], ["C", "2a", 0.2724, 0.201, 0.5507], ["C", "2a", 0.3072, 0.2677, 0.0593], ["C", "2a", 0.4588, 0.0966, 0.1122], ["C", "2a", 0.7065, 0.3828, 0.5109], ["C", "2a", 0.8528, 0.4489, 0.0897], ["H", "2a", 0.1581, 0.2148, 0.2123], ["H", "2a", 0.1927, 0.3016, 0.4457], ["H", "2a", 0.2082, 0.2184, 0.8172], ["H", "2a", 0.3915, 0.2751, 0.6641], ["H", "2a", 0.3905, 0.3897, 0.142], ["H", "2a", 0.5, 0.0502, 0.2406], ["H", "2a", 0.6028, 0.1392, 0.1076], ["H", "2a", 0.5435, 0.435, 0.4609], ["H", "2a", 0.7276, 0.3161, 0.4103], ["H", "2a", 0.7335, 0.2761, 0.6085], ["H", "2a", 0.8502, 0.0265, 0.0046], ["H", "2a", 0.9428, 0.4568, 0.9056], ["H", "2a", 0.966, 0.0171, 0.8683], ["O", "2a", 0.127, 0.1228, 0.6004], ["O", "2a", 0.2542, 0.3291, 0.8936], ["O", "2a", 0.3647, 0.0595, 0.4954], ["O", "2a", 0.8679, 0.3701, 0.219], ["N", "2a", 0.9615, 0.3861, 0.0116]], "relaxed_in": "r²SCAN+rVV10", "starting_structure": "a measured one from the Crystallography Open Database"}, "ground_state": {"method": "r²SCAN+rVV10", "program": "our DFT code", "energy_above_hull_meV_per_atom": 185, "magnetic_order": "none"}, "notes_on_the_results": {"notes": ["The remaining notes are on the crystal's structure and ground state.", "Its volume ends 8% smaller than in the measured structure from which it began. The calculation leaves out thermal and zero-point expansion."]}, "run_times": {"this_property": ["Our DFT code, r²SCAN+rVV10 single point with Bader charges (50 atoms, 96 k-points): 31 s on 16 vCPUs (Intel Xeon)."]}}